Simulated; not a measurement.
{"formula": "Fe4Rh3Ir", "space_group": "Pmmm", "property": "plasma frequency and Fermi velocity", "method": {"name": "r²SCAN", "program": "The DFT code and BoltzTraP2 26.3.1", "known_error": "In our tests on 28 metals, its plasma frequencies missed the measured ones by 13% in the median and were mostly too high, most of all in the magnets Fe and FeSn, at 1.7 and 2.6 times the measured."}, "notes": ["BoltzTraP2 interpolated the bands from 810 irreducible k-points. The sums over the Fermi surface are at 300 K, without spin–orbit coupling. The plasma frequency is Drude's, unscreened. All electrons are taken to have one mean free path λ, which isn't calculated. Correlations that make electrons heavier are left out.", "These are the figures of the magnetic order that is given, and can change much with that order.", "The remaining notes are on the crystal's structure and ground state.", "r²SCAN puts the magnetic metals Cr, Fe and Co too low in energy beside many of their compounds, so one that has been made can seem unstable, most of all where that element is among its competing phases.", "The magnetic orders were compared without spin–orbit coupling, which is strong on Rh and Ir, and can change which is lowest.", "r²SCAN can give a metal moments that are too large, or that the real one lacks, and can choose the wrong order."], "caution": "The crystal's structure or ground state is in some doubt; see the notes after the results.", "structure": {"cell": {"a": 2.994, "b": 4.238, "c": 8.479}, "sites": [["Fe", "1a", 0, 0, 0], ["Fe", "1c", 0, 0, 0.5], ["Fe", "2r", 0, 0.5, 0.25], ["Rh", "1f", 0.5, 0.5, 0], ["Rh", "2s", 0.5, 0, 0.248], ["Ir", "1h", 0.5, 0.5, 0.5]], "relaxed_in": "r²SCAN", "starting_structure": "a calculated one from the Alexandria database"}, "values": {"plasma_frequency_eV": 5.22, "rms_fermi_velocity_1e5_m_per_s": 4.14, "resistivity_times_mean_free_path_1e-16_ohm_m2": 10.5, "lowest_plasma_frequency_eV": 4.94, "highest_plasma_frequency_eV": 5.54, "resistivity_times_mean_free_path_along_best_axis_1e-16_ohm_m2": 9.07, "resistivity_times_mean_free_path_along_worst_axis_1e-16_ohm_m2": 13.2, "spin_polarisation_of_current_percent": 45}, "ground_state": {"method": "r²SCAN", "program": "dft", "energy_above_hull_meV_per_atom": 11, "magnetic_order": "ferromagnetic"}, "notes_on_the_results": {"notes": ["The plasma frequency is 5.54 eV along a, 5.15 along b and 4.94 along c, with a root mean square of 5.22.", "The resistivity times λ is 9.07 × 10⁻¹⁶ Ω m² along a, 10.0 along b and 13.2 along c, with a harmonic mean of 10.5.", "The mean plasma frequency is 4.45 eV for the majority spin and 2.73 eV for the minority spin, which add in squares. In these sums the two spins have 0.08 and 0.74 states per eV and atom, with root-mean-square velocities of 11.5 and 2.27 × 10⁵ m/s. With one relaxation time, the current's spin polarisation is 45%, in favour of the majority spin.", "The remaining notes are on the crystal's structure and ground state.", "The crystal's relaxation moved far from the starting structure."]}, "run_times": {"this_property": ["r²SCAN single point with band energies, 6 runs (8 atoms, 840 k-points, spin-polarised): from 20 s (bands at 130 k-points) to 31 s (bands at 320 k-points) on 16 vCPUs (AMD EPYC), summing to 2.6 min.", "BoltzTraP2, band interpolation and Boltzmann transport, 3 runs (8 atoms): from 42 s (22 bands, 810 irreducible k-points) to 45 s (22 bands, 130 irreducible k-points) on 4 vCPUs (Intel Xeon), summing to 2.2 min.", "Together these used 50 vCPU-minutes."]}}